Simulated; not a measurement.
{"formula": "Lu5NiPb3", "space_group": "P6_3/mcm", "property": "Bader charges", "method": {"name": "r²SCAN, with Bader's analysis of the density", "program": "our DFT code", "known_error": "In our tests on over 100 crystals, our DFT code's and VASP's mean charges of an element differed by 0.01 e in the median, and by about 0.3 e at most, in perchlorates, where our DFT code's match a calculation with all the electrons."}, "notes": ["Sites are numbered by element in the order of the structure's list, and are given only where an element's atoms differ by 0.05 e or more.", "A Bader charge is not an oxidation state: in a salt it's usually smaller, and in an alloy it also counts how the atoms share the space.", "Our own script averages the atoms' charges, and gives any maximum of the density on a bond between two like atoms of a non-metal or metalloid to those atoms.", "Electrons between the atoms, as in an electride, count as an atom's unless the density has a maximum there.", "The values leave out spin–orbit coupling."], "structure": {"cell": {"a": 8.919, "c": 6.533}, "sites": [["Lu", "4d", "1/3", "2/3", 0], ["Lu", "6g", 0.2364, 0, 0.25], ["Ni", "2b", 0, 0, 0], ["Pb", "6g", 0.6001, 0, 0.25]], "relaxed_in": "r²SCAN", "starting_structure": "a calculated one from the Materials Project"}, "values": {"mean_charges_e": {"Lu": 1.45, "Ni": -1.67, "Pb": -1.87}, "charges_of_unlike_sites_e": {"Lu1": 1.37, "Lu2": 1.51}, "mean_basin_volumes_Å3": {"Lu": 17.3, "Ni": 22.9, "Pb": 38.6}}, "ground_state": {"method": "r²SCAN", "program": "our DFT code", "energy_above_hull_meV_per_atom": 12, "magnetic_order": "none"}, "run_times": {"this_property": ["Our DFT code, r²SCAN single point with Bader charges (18 atoms, 288 k-points): 30 s on 16 vCPUs (AMD EPYC)."]}}